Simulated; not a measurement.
{"formula": "TmCoGa5", "space_group": "P4/mmm", "property": "surface energy and work function", "of": {"face": "(1 1 2)", "termination": "2 Ga, with TmCoGa at 0.26 Å beneath it as cut"}, "method": {"name": "r²SCAN on a slab", "program": "our DFT code", "known_error": "In our r²SCAN tests, work functions were 0.2 eV too low on average and up to 0.7 (37 faces of 16 crystals), and five elements' mean surface energies within 21% of measurement; compounds' are untested."}, "notes": ["The slab has no spin, so any moment that Co would take up at the face is left out.", "The surface stress is rough: in our test on one face of a metal, it went from 0.8 to 1.9 N/m with the mesh and the thickness.", "The cut breaks 19.1 Ga–Ga (2.55 to 2.94 Å), 11.4 Tm–Ga (2.94 Å) and 7.6 Co–Ga (2.44 Å) bonds per nm², for the two new faces together.", "The slab is bare and stoichiometric. A learned potential (PET-OMat) chose its cut and starting positions, from which r²SCAN relaxed it. A reconstruction may have been missed, and no other thickness was tried.", "The remaining notes are on the crystal's structure and ground state.", "Tm is calculated as trivalent, with its 4f electrons held in the core, so their moment and levels are left out. Its PAW file is pslibrary's, regenerated with an added f projector that was set by agreement with VASP."], "values": {"surface_energy_J_per_m2": 1.26, "work_function_eV": 4.4, "tensile_surface_stress_averaged_over_directions_N_per_m": 2.1, "outer_atoms_move_out_from_slab_middle_A": {"Ga": 0.12}}, "structure": {"cell": {"a": 4.158, "c": 6.7}, "sites": [["Tm", "1a", 0, 0, 0], ["Co", "1b", 0, 0, 0.5], ["Ga", "1c", 0.5, 0.5, 0], ["Ga", "4i", 0, 0.5, 0.3096]], "relaxed_in": "r²SCAN", "starting_structure": "a calculated one from the Materials Project", "slab": {"atoms": 35, "thickness_A": 11.0, "surface_cell": {"a": 5.88, "b": 8.91, "gamma": 90.0}}}, "ground_state": {"method": "r²SCAN", "program": "our DFT code", "energy_above_hull_meV_per_atom": 0, "magnetic_order_without_4f_moments": "none"}, "run_times": {"this_property": ["The learned potential PET-OMat, first guess at the structure, which DFT may not use (7 atoms): 7 s on 4 vCPUs (Intel Xeon).", "The learned potential PET-OMat, screening and relaxations of candidate slabs, 3 runs (at most 112 atoms): from 36 s (1 face) to 2.8 min (13 faces) on 16 vCPUs, summing to 4.3 min.", "Our DFT code, r²SCAN relaxation in a fixed cell, 4 runs (cell with vacuum): from 18 s (14 atoms, 81 k-points, 4 steps) to 2.1 min (56 atoms, 27 k-points, 6 steps) on 16 vCPUs, summing to 4.5 min.", "Our DFT code, r²SCAN single point, 4 runs: from 32 s (28 atoms, 117 k-points, cell with vacuum) to 60 s (35 atoms, 70 k-points, cell with vacuum) on 16 vCPUs, summing to 3.0 min.", "Our DFT code, r²SCAN single point, 4 runs: from 34 s (7 atoms, 1,690 k-points) to 1.7 min (7 atoms, 2,100 k-points) on 4 vCPUs (Intel Xeon), summing to 4.4 min.", "Together these used 3.4 vCPU-hours.", "These runs were for 4 cuts of its faces together."]}}